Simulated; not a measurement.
{"formula": "La3Se4", "space_group": "I-43d", "property": "relaxed structure and ground state", "method": {"name": "PBE", "program": "dft", "in_general": "The crystal is relaxed with density functional theory in a plane-wave PAW code, using PBE, a GGA functional, with spin. DFT starts from a learned potential's guess (PET-MAD or PET-OMat) where that lies near the starting structure, and from the starting structure too where the guess goes far. A few collinear magnetic orders are tried wherever a moment survives, and the relaxation keeps the starting symmetry unless such an order lowers it. All this is at 0 K, for perfectly ordered crystals, without zero-point energy, spin–orbit coupling, a Hubbard U or long-range dispersion forces."}, "values": {"volume_Å3_per_atom": 26.89, "density_g_per_cm3": 6.46, "formation_energy_eV_per_atom": -2.015, "band_gap_eV": 0.0, "magnetic_order": "none"}, "structure": {"cell": {"a": 9.097}, "sites": [["La", "12a", 0.375, 0, 0.25], ["Se", "16c", 0.0754, 0.0754, 0.0754]], "relaxed_in": "PBE", "starting_structure": "a measured one from the Crystallography Open Database", "before_relaxation": {"space_group": "I-43d", "cell": {"a": 9.06}, "sites": [["La", "12a", 0.375, 0, 0.25], ["Se", "16c", 0.075, 0.075, 0.075]]}}, "measured": ["Measured at an unlisted temperature: a = 9.060 Å (Solid Compound of Transition Elements, Int. Conference Stuttgart 1979, page 114, 1973; COD 1537932). The relaxed volume is 1.2% larger. In the measured cell, the relaxed fractional coordinates put every atom within 0.01 Å of its measured place."], "notes_on_the_results": {"notes": ["Relaxed La₃Se₄: space group I-43d, 14 atoms in the primitive cell, 26.89 Å³ per atom, 6.46 g/cm³", "Neighbours: La has 8 Se (4 at 3.07 and 4 at 3.23 Å). Se has 6 La (3 at 3.07 and 3 at 3.23 Å).", "Formation energy: −2.015 eV per atom, from double hcp La (space group P6_3/mmc) and trigonal Se (space group P3_121).", "Magnetism: no moments. No lower state came from starting with parallel or opposed spins.", "Band gap (PBE): none, so it is a metal. The density of states at the Fermi level, averaged over about 0.1 eV, is 1.02 per eV per atom."]}, "run_times": {"this_calculation": ["PBE single point, 10 runs (14 atoms): from 8 s (5×5×5 k-mesh, light settings) to 46 s (5×5×5 k-mesh, spin-polarised, light settings) on 4 vCPUs, summing to 3.6 min.", "PBE single point, 2 runs (28 atoms, spin-polarised, light settings): 25 s (54 k-points) and 47 s (64 k-points) on 16 vCPUs.", "PBE relaxation (14 atoms, 5×5×5 k-mesh, 5 steps): 33 s on 4 vCPUs (Intel Xeon).", "PBE single point with band energies (14 atoms, 5×5×5 k-mesh, bands at 39 k-points): 42 s on 4 vCPUs (Intel Xeon).", "Together these used 39 vCPU-minutes."]}}